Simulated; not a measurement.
{"formula": "C16H22Fe3N2O20P4", "space_group": "P-1", "property": "band gap", "method": {"name": "HSE06, without phonons or spin–orbit coupling", "program": "dft", "known_error": "In our tests on 44 magnetic insulators of 3d metals, HSE06 missed the measured gap, mostly an edge of absorption, by 0.7 eV on average, and was usually too wide."}, "notes": ["The least direct gap is taken within one spin.", "HSE06 can hold up moments and open a false gap in a compound that is really a metal, as many with one d electron or a mixed valence are.", "Coordinates of k are in the reciprocal axes of the conventional cell.", "The remaining notes are on the crystal's structure and ground state.", "Without a U, r²SCAN+rVV10 can turn an insulating salt or complex with moments into a metal.", "r²SCAN+rVV10 can give a metal moments that are too large, or that the real one lacks, and can choose the wrong order."], "caution": "The crystal's structure or ground state is in some doubt; see the notes after the results.", "values": {"band_gap_eV": 1.3, "gap_type": "between opposite spins", "valence_top_at": "Γ", "conduction_bottom_at": "zone-boundary point k = (0, 0.5, 0)", "least_direct_gap_eV": 1.33, "least_direct_gap_at": "zone-boundary point k = (0, 0.5, 0)"}, "structure": {"cell": {"a": 8.831, "b": 8.831, "c": 9.977, "alpha": 102.29, "beta": 109.21, "gamma": 108.56}, "sites": [["N", "2i", 0.4518, 0.6782, 0.9998], ["H", "2i", 0.0101, 0.6579, 0.0719], ["H", "2i", 0.0444, 0.5265, 0.6305], ["H", "2i", 0.1006, 0.8555, 0.5138], ["H", "2i", 0.0878, 0.7879, 0.8632], ["H", "2i", 0.1161, 0.3011, 0.2271], ["H", "2i", 0.1257, 0.5942, 0.2148], ["H", "2i", 0.3035, 0.5114, 0.0728], ["H", "2i", 0.3332, 0.7496, 0.6743], ["H", "2i", 0.4031, 0.1574, 0.0775], ["H", "2i", 0.439, 0.2787, 0.8981], ["H", "2i", 0.485, 0.8762, 0.3905], ["Fe", "1a", 0, 0, 0], ["Fe", "2i", 0.2616, 0.2513, 0.5362], ["C", "2i", 0.0212, 0.6381, 0.1784], ["C", "2i", 0.0845, 0.8111, 0.3029], ["C", "2i", 0.1493, 0.4962, 0.8449], ["C", "2i", 0.162, 0.5681, 0.7343], ["C", "2i", 0.2994, 0.556, 0.979], ["C", "2i", 0.3217, 0.6934, 0.7592], ["C", "2i", 0.4272, 0.4874, 0.4253], ["C", "2i", 0.4676, 0.7475, 0.8948], ["P", "2i", 0.0834, 0.101, 0.7349], ["P", "2i", 0.2833, 0.9654, 0.3014], ["O", "2i", 0.0036, 0.0809, 0.3802], ["O", "2i", 0.0197, 0.2406, 0.1231], ["O", "2i", 0.1319, 0.7869, 0.4451], ["O", "2i", 0.1451, 0.112, 0.8989], ["O", "2i", 0.2298, 0.0152, 0.1645], ["O", "2i", 0.2421, 0.216, 0.716], ["O", "2i", 0.2699, 0.3974, 0.4029], ["O", "2i", 0.3795, 0.1131, 0.4541], ["O", "2i", 0.4047, 0.8713, 0.2896], ["O", "2i", 0.4711, 0.5547, 0.3385]], "relaxed_in": "r²SCAN+rVV10", "starting_structure": "a measured one from the Crystallography Open Database"}, "ground_state": {"method": "r²SCAN+rVV10", "program": "dft", "energy_above_hull_meV_per_atom": 190, "band_gap_eV": 0.0, "magnetic_order": "ferrimagnetic", "kind_of_order_is_decided_in_this_method": false}, "notes_on_the_results": {"notes": ["The valence top is in the majority spin, and the conduction bottom in the other.", "The structure was relaxed as a metal's, since r²SCAN+rVV10 leaves it no gap.", "The remaining notes are on the crystal's structure and ground state.", "The magnetic order is undecided, since the lowest states are too close to rank with confidence.", "The ground state's Fermi level lies less than 0.1 eV above a gap of about 0.4 eV, with 1 electron between them for every 67 atoms."]}, "run_times": {"this_property": ["HSE06 single point with band energies (67 atoms, 18 k-points, bands at 7 k-points, spin-polarised): 2.2 min on 32 vCPUs (AMD EPYC)."]}}